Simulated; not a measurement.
{"formula": "Na6MgS4", "space_group": "P6_3mc", "property": "point defect", "of": {"defect": "Cl on S's site", "site": ["S", "6c", 0.1856, 0.8144, 0.6041]}, "method": {"name": "HSE06 supercell at one k-point, with the atoms held where r²SCAN left them after a search in PBEsol, and corrected for its size", "program": "VASP 6.6.1, with our DFT code for the band gap and the permittivities, and pydefect 0.10.1 for the correction"}, "notes": ["Charges from +1 to −1 were calculated, in a supercell of 66 atoms whose images lie 11.4 Å apart. There, at one mean-value k-point, away from Γ, VASP relaxed twelve defect structures with PBEsol, and then, with r²SCAN, the best at each charge that the defect held. A relaxation stops, often at its first step in the second functional, once it is predicted to gain under 4 meV more in the first or 8 meV in the second, and that gain is counted. One that runs out of steps may have up to 50 meV left. The size correction (after Kumagai and Oba) uses a static permittivity of 7.9. Of two sites it is on the one that is lowest at a charge of +1, by 0.00 eV in PBEsol. Its other charges were started only there, and on another site its levels may differ.", "Only the nearest neighbours are listed, so longer bonds may be left out.", "The remaining notes are on the crystal's structure and ground state.", "The gap in r²SCAN is typically 20 to 30% too narrow, by our tests."], "caution": "Some of these results are doubtful; see the notes after them.", "values": {"host_band_gap_eV": 3.56, "stable_charges": [1, 0], "transition_levels": [{"charges": "+1/0", "above_valence_band_eV": 3.49, "below_conduction_band_eV": 0.07, "kind": "shallow donor"}]}, "structure": {"cell": {"a": 9.001, "c": 6.933}, "sites": [["Na", "6c", 0.146, 0.854, 0], ["Na", "6c", 0.467, 0.533, 0.3301], ["Mg", "2b", "1/3", "2/3", 0.713], ["S", "2b", "1/3", "2/3", 0.0632], ["S", "6c", 0.1856, 0.8144, 0.6041]], "relaxed_in": "r²SCAN", "starting_structure": "a guess, made by putting other elements into another crystal's structure, and relaxing or resizing it with learned potentials"}, "ground_state": {"method": "r²SCAN", "program": "our DFT code", "energy_above_hull_meV_per_atom": 0, "magnetic_order": "none"}, "notes_on_the_results": {"notes": ["VASP then ran HSE06 on two of the defect's structures and on the perfect cell, with the atoms held. Those are the states that were stable in r²SCAN or might become so, and the hybrid hasn't tested any other charge. The valence-band top is the perfect cell's highest level, moved by r²SCAN's step from its k-point to the true top, and the gap of 3.6 eV is HSE06's by our DFT code.", "As the Fermi level rises through the gap, the defect's charge goes from +1 to 0. (+1/0) is shallow: no deeper state of its electron was found, and a hydrogen-like model with a calculated band mass of 0.32 free-electron masses binds it by roughly 0.069 eV. No negative state was found to be stable in the gap.", "Counting from the valence-band top, the study from r²SCAN's energies, in the same gap, has (+1/0) shallow, about 0.069 eV from the conduction-band bottom by a hydrogen-like model.", "At a charge of +1, it has 1 Mg at 2.52 Å and 5 Na at 2.82 to 3.12 Å, where S had 1 Mg at 2.42 Å and 5 Na at 2.74 to 2.91 Å.", "At a charge of −1 the extra electrons spread widely from each of the search's usual starting structures that settled in PBEsol, whose conduction band lies too low. So four distorted starting structures were relaxed again at a k-point where that band lies 0.65 eV higher. The lowest structure that kept those electrons localised was relaxed in r²SCAN at the usual k-point, and kept them there too.", "A shallow level's depth isn't the hybrid's own, since the model takes its mass and permittivity from the study in r²SCAN. HSE06 often makes so wide a gap too narrow, by a few tenths of an eV or, in the widest, by over 2 eV, so levels may lie further from one edge or both than is given, and one just inside the true gap may be missed."], "on_the_method": {"known_error": "Twenty donors' levels were 0.13 eV from measured ones on average, but the eight deeper than 0.1 eV were 0.3 off and the worst 1.2."}}, "run_times": {"this_property": ["Our DFT code, r²SCAN single point (22 atoms, 36 k-points): 21 s on 4 vCPUs (Intel Xeon).", "Our DFT code, HSE06 single point (22 atoms, 12 k-points): 41 s on 16 vCPUs (Intel Xeon).", "Our DFT code, r²SCAN single point with band energies (22 atoms, 80 k-points, bands at 4 k-points): 26 s on 4 vCPUs (Intel Xeon).", "Our DFT code, r²SCAN DFPT Γ-point phonons, permittivity and Born charges with their ground state (22 atoms, 36 k-points, further k-points of its own for the field's response): 86 s on 16 vCPUs (Intel Xeon).", "pydefect, finite-size charge corrections, 13 runs: 2 to 6 s each on 4 vCPUs, summing to 34 s.", "Its runs, timed or not, include those on the perfect crystal, and the semilocal search for the defect's structures."]}}